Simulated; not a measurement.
{"formula": "CH7N7O4", "space_group": "P-1", "property": "band gap under pressure", "method": {"name": "r²SCAN+rVV10, from cells of slightly less and more volume with the shape and atoms relaxed, at 0 K", "program": "dft", "known_error": "In our tests of r²SCAN on nine mostly stiff crystals without moments, the gap's dE/d ln V was on average 1.0 eV from the measured one and its dE/dP 7 meV per GPa, though a soft crystal's error per GPa can be many times that."}, "notes": ["Its molecules, chains or layers are only weakly bound to one another, so the modulus, and any slope per GPa, is rough.", "The remaining notes are on the crystal's structure and ground state.", "In a crystal of molecules, the gap in r²SCAN+rVV10 was typically 35 to 45% narrower than by G₀W₀ in our tests."], "caution": "Some of these results are doubtful; see the notes after them.", "structure": {"cell": {"a": 6.975, "b": 7.089, "c": 8.273, "alpha": 106.44, "beta": 94.42, "gamma": 117.6}, "sites": [["C", "2i", 0.1842, 0.2622, 0.05], ["H", "2i", 0.0591, 0.7423, 0.83], ["H", "2i", 0.1041, 0.7498, 0.0418], ["H", "2i", 0.1616, 0.2444, 0.8005], ["H", "2i", 0.2458, 0.2757, 0.2998], ["H", "2i", 0.3944, 0.244, 0.8983], ["H", "2i", 0.3769, 0.5883, 0.7194], ["H", "2i", 0.4891, 0.1323, 0.2082], ["O", "2i", 0.1391, 0.2626, 0.5155], ["O", "2i", 0.1543, 0.7602, 0.6208], ["O", "2i", 0.3647, 0.8009, 0.1977], ["O", "2i", 0.4227, 0.7445, 0.4364], ["N", "2i", 0.0005, 0.2741, 0.0639], ["N", "2i", 0.0479, 0.7549, 0.4923], ["N", "2i", 0.1168, 0.7708, 0.3452], ["N", "2i", 0.2512, 0.2468, 0.9039], ["N", "2i", 0.3132, 0.7727, 0.3337], ["N", "2i", 0.3003, 0.2663, 0.1885], ["N", "2i", 0.4985, 0.731, 0.8175]], "relaxed_in": "r²SCAN+rVV10", "starting_structure": "a measured one from the Crystallography Open Database"}, "values": {"gap_slope_with_pressure_meV_per_GPa": null, "gap_slope_with_log_volume_eV": null, "least_direct_gap_slope_with_log_volume_eV": null, "hydrostatic_bulk_modulus_GPa": 16.2}, "ground_state": {"method": "r²SCAN+rVV10", "program": "dft", "energy_above_hull_meV_per_atom": 482, "band_gap_eV": 2.52, "magnetic_order": "none"}, "notes_on_the_results": {"notes": ["With 2% less and more volume (steps of 0.02 in ln V), and the shape and atoms relaxed, the pressure changes by +0.34 and −0.31 GPa, which is a bulk modulus of 16.2 GPa. Each 1% of volume changes a by 0.50%, b by 1.00% and c by −0.15%, and the angles too.", "The r²SCAN+rVV10 gap changes by −81 meV when squeezed and by +53 meV when stretched. Those make no single slope. The squeezed side alone gives a dE/d ln V of 4.03 eV and the stretched side 2.65, and neither counts as a result.", "The least direct gap changes by −85 meV when squeezed and by +76 meV when stretched. Those make no single slope. The squeezed side alone gives a dE/d ln V of 4.27 eV and the stretched side 3.78, and neither counts as a result.", "The remaining notes are on the crystal's structure and ground state.", "Its volume ends 8% smaller than in the measured structure from which it began. The calculation leaves out thermal and zero-point expansion."]}, "run_times": {"this_property": ["r²SCAN+rVV10 relaxation in a fixed cell, 11 runs (38 atoms, 120 k-points): from 22 s (1 step) to 1.9 min (12 steps) on 16 vCPUs, summing to 11 min.", "r²SCAN+rVV10 single point with band energies, 3 runs (38 atoms, bands at 75 k-points): from 10 s (32 k-points) to 21 s (40 k-points) on 16 vCPUs (Intel Xeon), summing to 45 s.", "Together these used 3.0 vCPU-hours."]}}